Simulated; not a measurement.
{"formula": "Ni2NbSb", "space_group": "P6_3/mmc", "property": "orbital make-up of the electronic states", "method": {"name": "r²SCAN, with Löwdin's projections of the states", "program": "our DFT code", "known_error": "In our tests on 61 crystals, our DFT code and VASP agreed within 0.05 eV on a centre and 1 point on a share nine times in ten, but another choice of orbitals often changes a share by 10 to 60% of itself, and typically moves a centre by 0.1 eV, or by 0.3 for an early metal's d and 0.7 for a metal's p."}, "notes": ["Our DFT code projects the states on free atoms' orbitals, made orthogonal by Löwdin's method, and our own script averages over energy, so counts and shares are approximate.", "A shell's centre is the mean energy of the middle 80% of its filled states, over all its element's atoms, and its marks are the means around their 10% and 90% points. Its count includes its share of the bonds, so a formally empty shell has one too.", "Energies are from the Fermi level, and states are counted down to −12 eV, or −17 for Nb 4d, Sb 5s and Sb 5p. A shell may have gaps between its marks, so its centre is a mean and needn't be a level. Weight in a distant band can pull a mark far out, and the centre too.", "Densities of states are of both spins, and are converged to about 5%, except beside narrow peaks and in dips. Those at the Fermi level are averaged over about 0.1 eV, so beside a steep edge they take in its tail.", "The rest of the states lies in shells that aren't named, such as most elements' outer s, or in no orbital, as between the atoms. Most metals' empty p shells aren't projected on, so their neighbours' counts and shares take in part of that weight.", "These states are calculated without spin–orbit coupling, which would split Sb 5p."], "structure": {"cell": {"a": 4.142, "c": 8.021}, "sites": [["Ni", "4f", "1/3", "2/3", 0.5997], ["Nb", "2c", "1/3", "2/3", 0.25], ["Sb", "2a", 0, 0, 0]], "relaxed_in": "r²SCAN", "starting_structure": "a calculated one from the Alexandria database"}, "values": {"filled_shells": {"Ni 3d": {"electrons_per_atom": 8.9, "centre_eV": -2.75, "lower_mark_eV": -4.3, "upper_mark_eV": -1.3}, "Nb 4d": {"electrons_per_atom": 4.4, "centre_eV": -3.19, "lower_mark_eV": -6.5, "upper_mark_eV": -0.9}, "Sb 5s": {"electrons_per_atom": 1.5, "centre_eV": -11.45, "lower_mark_eV": -12.4, "upper_mark_eV": -6.7}, "Sb 5p": {"electrons_per_atom": 3.6, "centre_eV": -5.14, "lower_mark_eV": -7.3, "upper_mark_eV": -1.8}}, "states_at_the_fermi_level_per_eV_per_atom": 0.24, "mean_states_per_eV_per_atom_in_ranges_from_the_fermi_level": {"−1.5 to 0 eV": 0.53, "−0.3 to 0 eV": 0.17, "0 to 0.3 eV": 0.71, "0 to 1.5 eV": 0.95}, "shares_at_the_fermi_level_percent": {"Nb 4d": 55, "Ni 3d": 32, "Sb 5p": 7, "Sb 5s": 2, "the rest": 5}, "states_at_the_fermi_level_per_eV_per_atom_of_its_element": {"Ni 3d": 0.15, "Nb 4d": 0.52, "Sb 5s": 0.02, "Sb 5p": 0.063}}, "ground_state": {"method": "r²SCAN", "program": "our DFT code", "energy_above_hull_meV_per_atom": 86, "magnetic_order": "none"}, "notes_on_the_results": {"notes": ["Within 1.5 eV of the Fermi level the density of states, per eV and atom and averaged over about 0.1 eV, is highest (1.45) at +0.60 eV. It stays above half of that from +0.18 to +1.13 eV. Within 1.5 eV of the Fermi level it is lowest (0.16) at −0.10 eV."]}, "run_times": {"this_property": ["Our DFT code, r²SCAN single point with density of states (8 atoms, 500 k-points, 2,592-point k-mesh for the density of states): 33 s on 4 vCPUs (AMD EPYC)."]}}